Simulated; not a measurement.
{"formula": "LaGd2Mg3Pd2Au", "space_group": "Amm2", "property": "Mössbauer parameters", "of": {"nucleus": "197Au"}, "method": {"name": "r²SCAN", "program": "dft", "known_error": "Those of linear gold(I) were 11 to 38% too small, and those of square-planar gold(III) up to 1.9 mm/s off, most of all where the measured one is near zero. These runs use the DFT code's usual PAW data, as the ground state did."}, "notes": ["The hyperfine field rests on the calculated magnetic order, leaves out its orbital and dipolar parts, which can be as large, and isn't given as a value. It has hardly been tested at this nucleus, and may be several times off.", "Spin–orbit coupling is left out, which can move the gradients at and beside Gd and Au. In our tests it moved some heavy elements' by next to nothing, and Bi's in Bi₂Se₃ by over half.", "The gradients are those of the magnetic state, whose order, uneven filling of the orbitals or slight distortion can give a site a gradient or an asymmetry that the structure's symmetry forbids.", "The line was fitted to shifts from −1.47 to +2.45 mm/s, so one outside that range may be further off.", "The remaining notes are on the crystal's structure and ground state.", "r²SCAN can choose the wrong magnetic order in a metal."], "values": {"sites": {"Au": {"isomer_shift_mm_per_s": null, "quadrupole_splitting_mm_per_s": 0.77, "Vzz_1e21_V_per_m2": 7.17, "asymmetry": 0.19, "Vzz_axis": "along a", "contact_hyperfine_field_T": null}}}, "structure": {"cell": {"a": 4.106, "b": 13.125, "c": 7.677}, "sites": [["La", "2a", 0, 0, 0], ["Gd", "4d", 0, 0.2073, 0.3715], ["Mg", "2b", 0.5, 0, 0.3414], ["Mg", "4e", 0.5, 0.1244, 0.698], ["Pd", "4e", 0.5, 0.1684, 0.0802], ["Au", "2a", 0, 0, 0.5751]], "relaxed_in": "r²SCAN", "starting_structure": "a calculated one from the Open Quantum Materials Database"}, "ground_state": {"method": "r²SCAN", "program": "dft", "energy_above_hull_meV_per_atom": 5, "magnetic_order": "antiferromagnetic"}, "notes_on_the_results": {"notes": ["The parameters are for atoms at rest. Velocities are for the γ ray of 77.3 keV. The splitting has the sign of eQVzz, for the ground level's tabulated quadrupole moment Q of +547 mb (Stone, IAEA, INDC(NDS)-0833, 2021).", "At Au the isomer shift comes out as +6.24 mm/s.", "At Au the calculation gives a contact hyperfine field of size 50.9 T.", "By Löwdin's projections in the DFT code, Au's d orbitals hold 9.73 electrons, and dxy + dx²−y² − (dxz + dyz)/2 − dz² is −0.04, with z along the axis of Vzz. These counts move charge from anions to cations, so they compare only between sites with like neighbours, and to about 0.03 electron. A positive imbalance makes Vzz more positive, but uneven p orbitals, which aren't counted, often outweigh it.", "The isomer shift is against a source in Pt, from the density at the nucleus by a straight line that is fitted to the measured shifts of 12 sites. It misses those by nearly a fifth of their range, so the shift isn't given as a value."]}, "run_times": {"this_property": ["r²SCAN single point with electric field gradients (18 atoms, 480 k-points, spin-polarised): 8.1 min on 16 vCPUs (Intel Xeon).", "r²SCAN single point with electric field gradients on a coarser k-mesh as a check (18 atoms, 240 k-points, spin-polarised): 4.0 min on 16 vCPUs (Intel Xeon).", "r²SCAN single point (18 atoms, 240 k-points, spin-polarised): 59 s on 16 vCPUs (AMD EPYC).", "Together these used 3.5 vCPU-hours."]}}